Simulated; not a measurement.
{"formula": "La2FeZn2Ge4", "space_group": "I4/mmm", "property": "magnetic moments under pressure", "method": {"name": "r²SCAN, from cells of slightly less and more volume with the shape and atoms relaxed, at 0 K", "program": "dft", "known_error": "In our tests of r²SCAN on three strongly magnetic metals, the net moment's fall with pressure was within 12% of the measured one in two of them, but three times too small in YFe₂, and in 29 crystals whose d ln m/d ln V was 1 or more, another meta-GGA found no magnetic order in half, and typically differed by a factor of two in the rest."}, "notes": ["The remaining notes are on the crystal's structure and ground state.", "r²SCAN puts the magnetic metals Cr, Fe and Co too low in energy beside many of their compounds, so one that has been made can seem unstable, most of all where that element is among its competing phases.", "r²SCAN can give a metal moments that are too large, or that the real one lacks, and can choose the wrong order."], "structure": {"cell": {"a": 6.326, "c": 8.949}, "sites": [["La", "4d", 0, 0.5, 0.25], ["Fe", "2a", 0, 0, 0], ["Zn", "4e", 0, 0, 0.2895], ["Ge", "8h", 0.2832, 0.2832, 0]], "relaxed_in": "r²SCAN", "starting_structure": "a calculated one from the Alexandria database"}, "values": {"log_moment_slope_with_log_volume": 0.75, "hydrostatic_bulk_modulus_GPa": 78.2}, "ground_state": {"method": "r²SCAN", "program": "dft", "energy_above_hull_meV_per_atom": 114, "magnetic_order": "antiferromagnetic"}, "notes_on_the_results": {"notes": ["With 2% less and more volume (steps of 0.02 in ln V), and the shape and atoms relaxed, in the same magnetic order, the pressure changes by +1.63 and −1.50 GPa, which is a bulk modulus of 78.2 GPa. Each 1% of volume changes a by 0.34% and c by 0.32%.", "The integral of the spin density's size, which is 0.42 μB per atom, changes by −1.57% when squeezed and by +1.42% when stretched, so d ln m/d ln V is 0.75."]}, "run_times": {"this_property": ["r²SCAN relaxation in a fixed cell, 6 runs (18 atoms, 256 k-points, spin-polarised): from 40 s (2 steps) to 89 s (3 steps) on 16 vCPUs (Intel Xeon), summing to 6.8 min."]}}